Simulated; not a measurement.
{"formula": "La5GaTe8", "space_group": "I-4", "property": "band gap under pressure", "method": {"name": "r²SCAN+rVV10, from cells of slightly less and more volume with the shape and atoms relaxed, at 0 K", "program": "dft", "known_error": "In our tests of r²SCAN on nine mostly stiff crystals without moments, the gap's dE/d ln V was on average 1.0 eV from the measured one and its dE/dP 7 meV per GPa, though a soft crystal's error per GPa can be many times that."}, "notes": ["The slopes leave out spin–orbit coupling, which can change them.", "The remaining notes are on the crystal's structure and ground state.", "Without spin–orbit coupling, a narrow gap in r²SCAN+rVV10 of a compound of Sb, Te, Hg or Tl can be too wide as well as too narrow."], "structure": {"cell": {"a": 9.654, "c": 9.678}, "sites": [["La", "2a", 0, 0, 0], ["La", "8g", 0.128, 0.2475, 0.6217], ["Ga", "2c", 0, 0.5, 0.25], ["Te", "8g", 0.0749, 0.1751, 0.2967], ["Te", "8g", 0.0757, 0.3232, 0.9432]], "relaxed_in": "r²SCAN+rVV10", "starting_structure": "a guess, made by putting other elements into another crystal's structure, and relaxing or resizing it with learned potentials"}, "values": {"gap_slope_with_pressure_meV_per_GPa": -44.9, "gap_slope_with_log_volume_eV": 2.26, "least_direct_gap_slope_with_log_volume_eV": 1.33, "hydrostatic_bulk_modulus_GPa": 50.3}, "ground_state": {"method": "r²SCAN+rVV10", "program": "dft", "energy_above_hull_meV_per_atom": 31, "band_gap_eV": 1.16, "band_gap_with_spin_orbit_eV": 1.13, "magnetic_order": "none"}, "notes_on_the_results": {"notes": ["With 2% less and more volume (steps of 0.02 in ln V), and the shape and atoms relaxed, the pressure changes by +1.05 and −0.96 GPa, which is a bulk modulus of 50.3 GPa. Each 1% of volume changes a by 0.35% and c by 0.31%.", "The r²SCAN+rVV10 gap changes by −46 meV when squeezed and by +44 meV when stretched, so dE/d ln V is 2.26 eV and dE/dP is −44.9 meV per GPa.", "The least direct gap changes by −27 meV when squeezed and by +26 meV when stretched, so its dE/d ln V is 1.33 eV and its dE/dP is −26.5 meV per GPa."]}, "run_times": {"this_property": ["r²SCAN+rVV10 relaxation in a fixed cell, 5 runs (14 atoms, 96 k-points): from 16 s (1 step) to 35 s (4 steps) on 16 vCPUs (AMD EPYC), summing to 2.2 min.", "r²SCAN+rVV10 single point with band energies, 3 runs (14 atoms, 3×3×3 k-mesh): from 14 s (bands at 32 k-points) to 16 s (bands at 33 k-points) on 16 vCPUs (AMD EPYC), summing to 45 s.", "Together these used 47 vCPU-minutes."]}}